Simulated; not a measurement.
{"formula": "Y2RhZn2", "space_group": "C2/c", "property": "electric field gradients and quadrupole couplings", "method": {"name": "r²SCAN", "program": "dft", "known_error": "In our tests on 74 crystals, 83 quadrupole couplings of various elements lay typically 10% from the measured ones, and within 25% four times in five, though small ones can be far off."}, "notes": ["The gradients are for atoms at rest. Vzz is the tensor's principal value of largest size. A coupling is the size of eQVzz/h, for the isotope's tabulated quadrupole moment Q (Stone, IAEA, INDC(NDS)-0833, 2021)."], "caution": "Some of these results are doubtful; see the notes after them.", "values": {"sites": {"Y": {"Vzz_1e21_V_per_m2": 5.13, "asymmetry": 0.98}, "Rh": {"Vzz_1e21_V_per_m2": -4.11, "asymmetry": 0.02}, "Zn": {"Vzz_1e21_V_per_m2": 4.32, "asymmetry": 0.83, "Vzz_axis": "at 78° to its shortest bond (to Zn)", "isotope": "67Zn", "quadrupole_coupling_size_MHz": 12.7, "highest_NQR_line_MHz": 3.47}}}, "structure": {"cell": {"a": 10.33, "b": 6.004, "c": 7.01, "beta": 109.42}, "sites": [["Y", "8f", 0.1598, 0.0902, 0.144], ["Rh", "4e", 0, 0.7419, 0.25], ["Zn", "8f", 0.096, 0.388, 0.4618]], "relaxed_in": "r²SCAN", "starting_structure": "a calculated one from the Alexandria database"}, "ground_state": {"method": "r²SCAN", "program": "dft", "energy_above_hull_meV_per_atom": 80, "magnetic_order": "none"}, "notes_on_the_results": {"notes": ["At Y and Rh, a coarser mesh of k-points may change the gradient by up to a quarter, or by 0.04 × 10²¹ V/m² where it is small.", "Where the asymmetry is near 1, Vzz's sign and axis say little."]}, "run_times": {"this_property": ["r²SCAN single point with electric field gradients, 2 runs (10 atoms): 19 s (972 k-points) and 43 s (1,960 k-points) on 16 vCPUs (AMD EPYC)."]}}